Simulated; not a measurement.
{"formula": "Pt3Sb2", "space_group": "Ibam", "property": "Seebeck coefficient against doping and temperature", "of": {"carriers": "electrons"}, "method": {"name": "Boltzmann equation at a constant relaxation time, on r²SCAN's bands with spin–orbit coupling", "program": "The DFT code and BoltzTraP2 26.3.1", "known_error": "In our tests on six undoped semimetals at 300 K, it had the wrong sign in four, and missed the measured coefficients by 9 to 177 μV/K. In later tests with the DFT code on ScAs and WSi₂, whose bands overlap by over 1 eV, it had the right signs, and missed their small coefficients by up to 7 μV/K. Our only test on a doped crystal whose bands overlap by over 0.1 eV in r²SCAN was Cu₃SbSe₄, which is really a semiconductor, and there it missed measured coefficients by up to 340 μV/K."}, "notes": ["Each mass is that of one parabolic band with as many electrons and the same conductivity or Seebeck coefficient. Those are of the electrons alone, and count the undoped crystal's own among them.", "The values without an axis are for grains of all orientations side by side.", "While one sign of carrier conducts, the coefficient depends on how the relaxation time changes with energy, and not on its length. The second set of values has scattering in proportion to the density of states, which in doped crystals missed measurements by more, nearly always falling short, and sometimes had the wrong sign. Among undoped semimetals it had the measured sign in CoSi, NbP, NbAs, TaAs and ScAs, but on r²SCAN's bands not in Fe₂VAl.", "Doping only moves the Fermi level in the static crystal's bands, which is crude at 10²¹ per cm³. Phonon drag and polarons are left out, and whether the crystal can be so doped or so heated isn't calculated.", "The remaining notes are on the crystal's structure and ground state.", "A real form can lie above another if it is made at high pressure or temperature. DFT can also misrank two forms, as r²SCAN puts rutile above anatase, and hcp Co above bcc."], "caution": "Some of these results are doubtful; see the notes after them.", "values": {"seebeck_coefficient_microvolt_per_K": null}, "structure": {"cell": {"a": 6.55, "b": 11.009, "c": 5.356}, "sites": [["Pt", "4a", 0, 0, 0.25], ["Pt", "8j", 0.1284, 0.3897, 0], ["Sb", "8j", 0.2399, 0.1542, 0]], "relaxed_in": "r²SCAN", "starting_structure": "a calculated one from the Materials Project"}, "ground_state": {"method": "r²SCAN", "program": "dft", "energy_above_hull_meV_per_atom": 8, "magnetic_order": "none"}, "notes_on_the_results": {"notes": ["The interpolation misses further points by about 14 meV, which is more than our check allows. So the figures are only a guide, and aren't counted as this crystal's values.", "The undoped crystal's own electrons and holes change the coefficient by 10 μV/K or more up to 10²¹ per cm³ at 300 K, up to 10²¹ at 600 K and up to 10²¹ at 900 K, and the second set's often at heavier doping and lower temperature too. Those values hang on the overlap, and on giving electrons and holes the same relaxation time.", "The bands have an overlap of 1.51 eV, against an overlap of 1.69 eV without spin–orbit coupling. A narrow gap or an overlap can change much with the method, and these results with it.", "Within 0.3 eV of their bottom, the conduction bands have minima at a point near k = (0, 0, 0.43) (2 valleys). Here k is in the reciprocal axes of the conventional cell. Valleys with a barrier of under 15 meV between them count as one.", "BoltzTraP2 interpolated the bands from 815 k-points that symmetry leaves distinct, and misses further points in and around the overlap by about 14 meV.", "If the real crystal has a gap, even HSE06 may leave it too narrow or closed, since the structure was relaxed without one, which can move the bonds that set it.", "The undoped values hang on the overlap, and the coefficient above all on the assumption that electrons and holes have the same relaxation time. At 300 K the two sets disagree even in its sign, so the bands alone don't settle it.", "The highest power factor is sought among the dopings of 10¹⁷ to 10²¹ per cm³ that give the coefficient the carriers' own sign, and leave the Fermi level within 0.5 eV of the overlap. At 300, 600 and 900 K its coefficient is under 100 μV/K in size, so the carriers' own conduction of heat would leave a poor thermoelectric.", "The remaining notes are on the crystal's structure and ground state.", "The crystal lies 8 meV per atom above another structure of this formula, one from our own calculations in space group R32."]}, "run_times": {"this_property": ["r²SCAN+SOC single point with band energies, 7 runs (10 atoms, 256 k-points): from 34 s (bands at 48 k-points) to 59 s (bands at 131 k-points) on 16 vCPUs (AMD EPYC), summing to 5.7 min.", "BoltzTraP2, band interpolation and Boltzmann transport (10 atoms, 13 bands, 815 irreducible k-points): 36 s on 4 vCPUs (AMD EPYC).", "BoltzTraP2, band interpolation and search for valleys (10 atoms, 13 bands, 815 irreducible k-points): 32 s on 4 vCPUs (AMD EPYC).", "Together these used 95 vCPU-minutes."]}}